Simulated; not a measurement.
{"formula": "Ba3Pd3In8", "space_group": "Immm", "property": "electric field gradients and quadrupole couplings", "method": {"name": "r²SCAN", "program": "our DFT code", "known_error": "In our tests on 74 crystals, 83 quadrupole couplings of various elements lay typically 10% from the measured ones, and within 25% four times in five, though small ones can be far off."}, "notes": ["The gradients are for atoms at rest. Vzz is the tensor's principal value of largest size. A coupling is the size of eQVzz/h, for the isotope's tabulated quadrupole moment Q (Stone, IAEA, INDC(NDS)-0833, 2021). A site's number counts its element's sites in the structure's order.", "Spin–orbit coupling is left out, which can move the gradients at and beside In. In our tests it moved some heavy elements' by next to nothing, and Bi's in Bi₂Se₃ by over half."], "caution": "Some of these results are doubtful; see the notes after them.", "values": {"sites": {"Ba1": {"Vzz_1e21_V_per_m2": -9.08, "asymmetry": 0.21, "isotope": "137Ba", "quadrupole_coupling_size_MHz": 51.8, "highest_NQR_line_MHz": 26.1}, "Ba2": {"Vzz_1e21_V_per_m2": -7.34, "asymmetry": 0.71, "isotope": "137Ba", "quadrupole_coupling_size_MHz": 41.9, "highest_NQR_line_MHz": 22.6}, "Pd1": {"Vzz_1e21_V_per_m2": 7.94, "asymmetry": 0.81, "isotope": "105Pd", "quadrupole_coupling_size_MHz": 127, "highest_NQR_line_MHz": 34.6}, "Pd2": {"Vzz_1e21_V_per_m2": 7.0, "asymmetry": 0.16, "isotope": "105Pd", "quadrupole_coupling_size_MHz": 112, "highest_NQR_line_MHz": 33.4}, "In1": {"Vzz_1e21_V_per_m2": 3.69, "asymmetry": 0.1, "Vzz_axis": "at 67° to its shortest bond (to Pd)", "isotope": "115In", "quadrupole_coupling_size_MHz": 68.8, "highest_NQR_line_MHz": 11.5}, "In2": {"Vzz_1e21_V_per_m2": -12.7, "asymmetry": 0.33, "Vzz_axis": "towards a neighbouring Pd", "isotope": "115In", "quadrupole_coupling_size_MHz": 236, "highest_NQR_line_MHz": 39.0}}}, "structure": {"cell": {"a": 4.81, "b": 11.52, "c": 13.625}, "sites": [["Ba", "2a", 0, 0, 0], ["Ba", "4i", 0, 0, 0.3353], ["Pd", "2d", 0.5, 0, 0.5], ["Pd", "4h", 0, 0.2497, 0.5], ["In", "8l", 0, 0.2861, 0.1103], ["In", "8l", 0, 0.3576, 0.3219]], "relaxed_in": "r²SCAN", "starting_structure": "a calculated one from the Alexandria database"}, "ground_state": {"method": "r²SCAN", "program": "our DFT code", "energy_above_hull_meV_per_atom": 45, "magnetic_order": "none"}, "notes_on_the_results": {"notes": ["By Löwdin's projections, In1's p orbital along the axis of Vzz holds 0.70 electrons, and the two across it 0.75 each on average; In2's p orbital along the axis of Vzz holds 0.75 electrons, and the two across it 0.62 each on average. These counts move charge from anions to cations, so they compare only between sites with like neighbours, and to about 0.03 electron. In our tests an imbalance of under 0.2 electron followed the gradient poorly.", "The gradient at Pd1 and Pd2 is what is left of large parts that cancel. In our repeats of gradients over 0.3 × 10²¹ V/m² that passed our other checks, our DFT code's and VASP's sizes differed by over a quarter at 3 of 36 sites of Pd and 12 of 55 of Pt.", "At Ba1, Ba2, Pd1 and Pd2, a coarser mesh of k-points may change the gradient by up to a quarter, or by 0.04 × 10²¹ V/m² where it is small.", "Where the asymmetry is near 1, Vzz's sign and axis say little."]}, "run_times": {"this_property": ["Our DFT code, r²SCAN single point with electric field gradients, 2 runs (14 atoms): 9 s (288 k-points) and 42 s (640 k-points) on 16 vCPUs.", "Our DFT code, r²SCAN single point (14 atoms, 288 k-points): 37 s on 16 vCPUs (Intel Xeon).", "Together these used 23 vCPU-minutes."]}}